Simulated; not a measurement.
{"formula": "Li2CdNpF8", "space_group": "I-4", "property": "Mössbauer parameters", "of": {"nucleus": "237Np"}, "method": {"name": "r²SCAN", "program": "dft", "known_error": "In our tests its isomer shifts missed 6 measured ones by 6 mm/s on average, of a range of 92."}, "notes": ["The parameters are for atoms at rest. They are calculated with harder PAW data than usual. Velocities are for the γ ray of 59.54 keV. They are calculated without the U, on the structure and in the magnetic order that r²SCAN+U gave. The coupling is eQVzz, for the ground level's tabulated quadrupole moment Q of +3886 mb (Stone, IAEA, INDC(NDS)-0833, 2021).", "The isomer shift is against NpAl₂, from the density at the nucleus by a straight line that is fitted to the measured shifts of 6 sites. So few sites, of which only one is in a metal, make the known error itself unsure. The one of Np(VI) was missed by 16 mm/s when it was left out of the fit. We haven't compared this nucleus's calculated couplings with measured ones.", "Spin–orbit coupling is left out, which can move the gradients at and beside Np. In our tests it moved some heavy elements' by next to nothing, and Bi's in Bi₂Se₃ by over half.", "The gradients are those of the magnetic state, whose order, uneven filling of the orbitals or slight distortion can give a site a gradient or an asymmetry that the structure's symmetry forbids.", "The remaining notes are on the crystal's structure and ground state.", "The ground state's moments on neptunium are the spins alone, without the orbital moments that spin–orbit coupling brings. The real moments on neptunium, and their order, may be quite different, or they may vanish.", "With spin–orbit coupling a gap in r²SCAN+U is usually too narrow, so it needn't be nearer the real one than the gap without.", "r²SCAN+U can choose the wrong magnetic order, or give one to a crystal that really has none."], "caution": "The crystal's structure or ground state is in some doubt; see the notes after the results.", "values": {"sites": {"Np": {"isomer_shift_mm_per_s": -6, "quadrupole_coupling_mm_per_s": null}}}, "structure": {"cell": {"a": 5.184, "c": 10.91}, "sites": [["Li", "2a", 0, 0, 0], ["Li", "2c", 0, 0.5, 0.25], ["Cd", "2b", 0, 0, 0.5], ["Np", "2d", 0, 0.5, 0.75], ["F", "8g", 0.1652, 0.27, 0.9115], ["F", "8g", 0.1709, 0.7738, 0.3329]], "relaxed_in": "r²SCAN+U (U = 1 eV on Np)", "starting_structure": "a calculated one from the Alexandria database"}, "ground_state": {"method": "r²SCAN+U", "program": "dft", "energy_above_hull_meV_per_atom": 8, "magnetic_order": "ferromagnetic", "kind_of_order_is_decided_in_this_method": false}, "notes_on_the_results": {"notes": ["At Np the calculation gives a quadrupole coupling eQVzz of −43.33 mm/s, from Vzz = −22.1 along c and η = 0, with Vzz in 10²¹ V/m².", "No quadrupole coupling is given as a value, since the f shell may be partly filled, and this calculation can't be relied on for which of its orbitals are filled.", "No hyperfine field is given, since at Np it usually comes mostly from the 5f electrons' orbital moment, which needs spin–orbit coupling.", "The remaining notes are on the crystal's structure and ground state.", "The magnetic order is undecided, since the lowest states are too close to rank with confidence.", "The electrons with a U may settle in several states, and this is the lowest that a search found in this cell."]}, "run_times": {"this_property": ["r²SCAN single point, 2 runs (12 atoms, spin-polarised): 30 s (75 k-points) and 97 s (245 k-points) on 4 vCPUs (Intel Xeon).", "r²SCAN single point with electric field gradients (12 atoms, 245 k-points, spin-polarised, 800 eV cutoff): 2.5 min on 4 vCPUs (Intel Xeon).", "Together these used 18 vCPU-minutes."]}}